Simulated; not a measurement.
{"material": "monolayer WSSe (S side down) on VTe₂", "family": "contacts to monolayer semiconductors", "design": {"channel": "S-down-WSSe", "contact": "VTe2", "face": null}, "system": "monolayer WSSe (S side down) on VTe₂", "channel": "WSSe (S side down)", "contact": "VTe₂", "contact_structure": "1T", "contact_face": "(0001)", "method": "One unstrained sheet on a slab of the contact, relaxed in r²SCAN+rVV10 by our DFT code, with 0.1 eV of Gaussian smearing, from a structure that the learned potential PET-MAD had chosen and relaxed. The free sheet's HSE06 band edges, with spin–orbit shifts from r²SCAN in VASP, are placed by the electrostatic potential at the sheet's innermost atoms. The values are the cells' weighted mean.", "check_against_measurements": {"summary": "Against published spectra of 18 monolayers on clean conductors (such as those of Bruix et al.), hole barriers were 0.20 eV off (root mean square, and 0.64 at worst), and the change from one channel to another 0.13 eV off, while three monolayer transistors' electron barriers (Xing et al. and Liu et al.) were 0.16 to 0.63 eV under the calculated ones. The change from one contact to another is much less sure: in those spectra it was 0.23 eV off, no better than predicting no change (0.20), and in devices, mostly of thicker flakes that were calculated as one sheet, it was 0.34 eV off against 0.42, a gain that rests on one laboratory's series, with only 5 of 14 large calculated changes measured at half their size or more. One more measured contact gave no result, as its relaxation didn't settle. A later comparison, with one spectrum each of MoSSe, WSSe, PtTe₂, phosphorene, arsenene and PbI₂ (such as that of Sakano et al.), was worse: their hole barriers were 0.38 eV off (0.73 for phosphorene), and a change of channel 0.41 eV, against 0.73 for predicting none. Beyond those, only the dichalcogenides of Mo and W, PtSe₂, InSe and GaSe were compared. The other properties, the metallic compounds and most of the other contacts weren't.", "properties": {"electron barrier": {"bar": "missed, with an error of 0.23 eV in a change of contact in spectra, against 0.20 for predicting no change, though it met the bar in devices and, over all the spectra, for a change of channel", "least_change_taken_as_resolved": "0.45 eV"}, "hole barrier": {"bar": "missed, with an error of 0.23 eV in a change of contact in spectra, against 0.20 for predicting no change, though it met the bar in devices and, over all the spectra, for a change of channel", "least_change_taken_as_resolved": "0.45 eV"}}, "failed": {"a barrier's change between two contacts, against spectra": "an error in a change of 0.23 eV, against a bar of 0.40 and 0.20 for predicting no change, though it beat that against devices"}}, "limits": "This is an ideal, clean and static contact to an undoped sheet, unlike a metal that is evaporated straight onto one. The free sheet's edges are moved rigidly, which leaves out the contact's screening of the gap and the mixing of their states. Barriers read from transistors can be far lower. Only pure Fe, Co and Ni have spin, and no charge density wave is looked for, though a contact's free top layer can relax into one. The sheet can shift one thin slab's work function by up to about 0.3 eV.", "notes": ["its edges are moved with the potential at its middle, so once carriers enter a band that lies on one side, the barriers can be off by about 0.3 eV"], "definitions": "The electron barrier is the sheet's conduction edge less the Fermi level, and the hole barrier the Fermi level less its valence edge. The spacing is between the two facing planes of atoms. The work of separation parts the two without letting either relax.", "free_sheet": {"structure": "Janus 2H", "lattice_A": [3.233, 3.233], "ionisation_energy_eV": 5.964, "electron_affinity_eV": 4.034}, "values": {"electron_barrier_eV": 0.85, "hole_barrier_eV": 1.08, "work_function_of_slab_underside_eV": 4.829, "vacuum_level_change_on_adding_sheet_eV": -0.648, "rigid_work_of_separation_J_per_m2": 0.286, "spacing_between_outer_planes_A": 3.537}, "cells": [{"contact_thickness": "2 layers", "contact_strains": [-0.0005, -0.0005], "area_A2": 144.83, "weight": 1, "values": {"electron_barrier_eV": 0.85, "hole_barrier_eV": 1.08, "work_function_of_slab_underside_eV": 4.829, "vacuum_level_change_on_adding_sheet_eV": -0.648, "rigid_work_of_separation_J_per_m2": 0.286, "spacing_between_outer_planes_A": 3.537}, "largest_force_eV_per_A": 0.037, "structure_from_learned_potential": {"cell_A": [[12.932, 0.0, 0.0], [-6.466, 11.199, 0.0], [0.0, 0.0, 31.178]], "symbols": ["W", "S", "Se", "W", "S", "Se", "W", "S", "Se", "W", "S", "Se", "W", "S", "Se", "W", "S", "Se", "W", "S", "Se", "W", "S", "Se", "W", "S", "Se", "W", "S", "Se", "W", "S", "Se", "W", "S", "Se", "W", "S", "Se", "W", "S", "Se", "W", "S", "Se", "W", "S", "Se", "Te", "Te", "Te", "Te", "Te", "Te", "Te", "Te", "Te", "Te", "Te", "Te", "Te", "V", "V", "V", "V", "V", "V", "V", "V", "V", "V", "V", "V", "V", "Te", "Te", "Te", "Te", "Te", "Te", "Te", "Te", "Te", "Te", "Te", "Te", "Te", "Te", "Te", "Te", "Te", "Te", "Te", "Te", "Te", "Te", "Te", "Te", "Te", "Te", "V", "V", "V", "V", "V", "V", "V", "V", "V", "V", "V", "V", "V", "Te", "Te", "Te", "Te", "Te", "Te", "Te", "Te", "Te", "Te", "Te", "Te", "Te"], "positions_A": [[-0.414, 1.415, 22.459], [-0.418, 3.283, 20.936], [-0.413, 3.278, 24.16], [-2.034, 4.214, 22.47], [-2.036, 6.085, 20.957], [-2.031, 6.076, 24.176], [-3.648, 7.017, 22.483], [-3.637, 8.883, 20.959], [-3.648, 8.886, 24.178], [-5.261, 9.818, 22.472], [-5.253, 11.681, 20.938], [-5.263, 11.687, 24.162], [2.824, 1.415, 22.465], [2.822, 3.278, 20.932], [2.822, 3.282, 24.159], [1.202, 4.211, 22.464], [1.196, 6.076, 20.942], [1.208, 6.075, 24.166], [-0.415, 7.01, 22.48], [-0.413, 8.871, 20.956], [-0.407, 8.88, 24.175], [-2.026, 9.814, 22.482], [-2.02, 11.673, 20.945], [-2.025, 11.688, 24.168], [6.057, 1.415, 22.465], [6.057, 3.282, 20.933], [6.052, 3.283, 24.159], [4.436, 4.215, 22.46], [4.437, 6.083, 20.932], [4.435, 6.08, 24.159], [2.818, 7.012, 22.463], [2.82, 8.875, 20.935], [2.824, 8.88, 24.16], [1.205, 9.811, 22.469], [1.205, 11.672, 20.935], [1.208, 11.682, 24.16], [9.286, 1.414, 22.459], [9.282, 3.286, 20.936], [9.282, 3.278, 24.161], [7.667, 4.218, 22.466], [7.672, 6.091, 20.946], [7.662, 6.081, 24.169], [6.05, 7.019, 22.466], [6.062, 8.886, 20.938], [6.049, 8.885, 24.162], [4.436, 9.815, 22.459], [4.438, 11.681, 20.928], [4.436, 11.682, 24.155], [-0.011, -0.014, 17.319], [3.466, 0.853, 17.322], [0.993, 3.44, 17.326], [-1.484, 6.024, 17.31], [-3.987, 8.599, 17.308], [6.96, 1.716, 17.324], [4.474, 4.298, 17.331], [1.992, 6.894, 17.322], [-0.503, 9.478, 17.311], [10.449, 2.573, 17.318], [7.963, 5.15, 17.319], [5.468, 7.741, 17.322], [2.98, 10.336, 17.319], [1.485, 1.426, 15.624], [4.97, 2.289, 15.63], [2.489, 4.873, 15.631], [0.005, 7.461, 15.618], [-2.494, 10.045, 15.618], [8.457, 3.144, 15.621], [5.967, 5.729, 15.628], [3.482, 8.321, 15.622], [0.995, 10.909, 15.618], [-0.99, 4.007, 15.62], [-3.482, 6.589, 15.617], [6.955, 9.176, 15.618], [10.94, 0.563, 15.617], [-0.498, 2.004, 13.919], [2.982, 2.867, 13.928], [0.502, 5.45, 13.924], [-1.991, 8.035, 13.92], [-4.482, 10.62, 13.921], [6.462, 3.725, 13.926], [3.978, 6.309, 13.927], [1.492, 8.898, 13.919], [5.466, 0.286, 13.922], [9.948, 4.584, 13.919], [7.456, 7.167, 13.922], [4.97, 9.755, 13.917], [8.95, 1.143, 13.917], [0.0, 0.0, 10.403], [3.482, 0.862, 10.403], [0.995, 3.446, 10.403], [-1.492, 6.03, 10.403], [-3.979, 8.615, 10.403], [6.963, 1.723, 10.403], [4.476, 4.308, 10.403], [1.99, 6.892, 10.403], [-0.497, 9.476, 10.403], [10.445, 2.584, 10.403], [7.958, 5.169, 10.403], [5.471, 7.753, 10.403], [2.984, 10.338, 10.403], [1.492, 1.436, 8.706], [4.974, 2.297, 8.706], [2.487, 4.882, 8.706], [0.0, 7.466, 8.706], [-2.487, 10.051, 8.706], [8.456, 3.159, 8.706], [5.969, 5.743, 8.706], [3.482, 8.328, 8.706], [0.995, 10.912, 8.706], [-0.995, 4.02, 8.706], [-3.482, 6.605, 8.706], [6.963, 9.189, 8.706], [10.942, 0.574, 8.706], [-0.497, 2.01, 7.0], [2.984, 2.872, 7.0], [0.497, 5.456, 7.0], [-1.99, 8.041, 7.0], [-4.476, 10.625, 7.0], [6.466, 3.733, 7.0], [3.979, 6.318, 7.0], [1.492, 8.902, 7.0], [5.471, 0.287, 7.0], [9.948, 4.595, 7.0], [7.461, 7.179, 7.0], [4.974, 9.764, 7.0], [8.953, 1.149, 7.0]]}, "structure_after_dft": {"cell_A": [[12.932, 0.0, 0.0], [-6.466, 11.199, 0.0], [0.0, 0.0, 31.178]], "symbols": ["W", "S", "Se", "W", "S", "Se", "W", "S", "Se", "W", "S", "Se", "W", "S", "Se", "W", "S", "Se", "W", "S", "Se", "W", "S", "Se", "W", "S", "Se", "W", "S", "Se", "W", "S", "Se", "W", "S", "Se", "W", "S", "Se", "W", "S", "Se", "W", "S", "Se", "W", "S", "Se", "Te", "Te", "Te", "Te", "Te", "Te", "Te", "Te", "Te", "Te", "Te", "Te", "Te", "V", "V", "V", "V", "V", "V", "V", "V", "V", "V", "V", "V", "V", "Te", "Te", "Te", "Te", "Te", "Te", "Te", "Te", "Te", "Te", "Te", "Te", "Te", "Te", "Te", "Te", "Te", "Te", "Te", "Te", "Te", "Te", "Te", "Te", "Te", "Te", "V", "V", "V", "V", "V", "V", "V", "V", "V", "V", "V", "V", "V", "Te", "Te", "Te", "Te", "Te", "Te", "Te", "Te", "Te", "Te", "Te", "Te", "Te"], "positions_A": [[-0.409, 1.416, 22.365], [-0.42, 3.285, 20.84], [-0.412, 3.276, 24.07], [-2.034, 4.216, 22.38], [-2.039, 6.089, 20.869], [-2.032, 6.075, 24.092], [-3.647, 7.022, 22.398], [-3.632, 8.886, 20.871], [-3.645, 8.89, 24.095], [-5.255, 9.822, 22.383], [-5.246, 11.683, 20.843], [-5.258, 11.691, 24.072], [2.831, 1.416, 22.375], [2.824, 3.279, 20.836], [2.826, 3.283, 24.068], [1.204, 4.21, 22.372], [1.191, 6.075, 20.85], [1.21, 6.072, 24.078], [-0.414, 7.009, 22.394], [-0.413, 8.868, 20.867], [-0.401, 8.88, 24.091], [-2.02, 9.815, 22.397], [-2.013, 11.671, 20.854], [-2.018, 11.691, 24.08], [6.063, 1.417, 22.373], [6.058, 3.286, 20.837], [6.054, 3.286, 24.069], [4.439, 4.217, 22.367], [4.437, 6.087, 20.837], [4.436, 6.082, 24.069], [2.818, 7.011, 22.372], [2.819, 8.873, 20.839], [2.828, 8.879, 24.069], [1.208, 9.81, 22.378], [1.208, 11.672, 20.839], [1.213, 11.683, 24.069], [9.288, 1.417, 22.364], [9.28, 3.293, 20.841], [9.282, 3.279, 24.07], [7.668, 4.223, 22.375], [7.673, 6.101, 20.856], [7.66, 6.085, 24.082], [6.051, 7.023, 22.376], [6.066, 8.892, 20.844], [6.05, 8.89, 24.073], [4.439, 9.817, 22.365], [4.44, 11.684, 20.829], [4.439, 11.683, 24.061], [-0.036, -0.019, 17.326], [3.438, 0.885, 17.313], [1.012, 3.442, 17.329], [-1.443, 6.023, 17.262], [-4.013, 8.591, 17.25], [6.964, 1.744, 17.326], [4.475, 4.304, 17.351], [2.021, 6.923, 17.319], [-0.503, 9.529, 17.268], [10.478, 2.565, 17.33], [7.97, 5.121, 17.306], [5.448, 7.732, 17.321], [2.98, 10.369, 17.332], [1.414, 1.412, 15.598], [4.961, 2.334, 15.598], [2.521, 4.888, 15.6], [0.086, 7.525, 15.602], [-2.547, 10.118, 15.602], [8.529, 3.1, 15.596], [5.946, 5.696, 15.599], [3.476, 8.4, 15.595], [1.038, 11.014, 15.592], [-0.928, 3.939, 15.594], [-3.474, 6.515, 15.603], [6.842, 9.171, 15.594], [10.93, 0.565, 15.587], [-0.498, 1.989, 13.862], [2.97, 2.868, 13.922], [0.517, 5.465, 13.928], [-1.988, 8.048, 13.96], [-4.52, 10.612, 13.908], [6.483, 3.723, 13.916], [3.979, 6.33, 13.918], [1.499, 8.949, 13.891], [5.462, 0.311, 13.92], [9.984, 4.566, 13.899], [7.453, 7.158, 13.932], [4.948, 9.768, 13.857], [8.97, 1.159, 13.851], [0.0, 0.0, 10.544], [3.482, 0.862, 10.544], [0.995, 3.446, 10.544], [-1.492, 6.03, 10.544], [-3.979, 8.615, 10.544], [6.963, 1.723, 10.544], [4.476, 4.308, 10.544], [1.99, 6.892, 10.544], [-0.497, 9.476, 10.544], [10.445, 2.584, 10.544], [7.958, 5.169, 10.544], [5.471, 7.753, 10.544], [2.984, 10.338, 10.544], [1.492, 1.436, 8.854], [4.974, 2.297, 8.854], [2.487, 4.882, 8.854], [0.0, 7.466, 8.854], [-2.487, 10.051, 8.854], [8.456, 3.159, 8.854], [5.969, 5.743, 8.854], [3.482, 8.328, 8.854], [0.995, 10.912, 8.854], [-0.995, 4.02, 8.854], [-3.482, 6.605, 8.854], [6.963, 9.189, 8.854], [10.942, 0.574, 8.854], [-0.497, 2.01, 7.137], [2.984, 2.872, 7.137], [0.497, 5.456, 7.137], [-1.99, 8.041, 7.137], [-4.476, 10.625, 7.137], [6.466, 3.733, 7.137], [3.979, 6.318, 7.137], [1.492, 8.902, 7.137], [5.471, 0.287, 7.137], [9.948, 4.595, 7.137], [7.461, 7.179, 7.137], [4.974, 9.764, 7.137], [8.953, 1.149, 7.137]]}}], "notes_on_the_results": {"notes": ["the contact's top layer has distorted, by up to 0.12 Å, as in a charge density wave that fits this cell or by the sheet's pull, while the slab's bottom was held flat, so the barriers and the step in the vacuum level include any change that this makes in the contact", "the sheet is polar, so its ionisation energy and affinity are those of the side that faces the contact; on the free sheet's far side the vacuum level differs from that side's by −0.71 eV, in r²SCAN"]}, "run_times": ["starting structure from the learned potential PET-MAD (126 atoms): 48 s on 16 vCPUs (AMD EPYC).", "r²SCAN+rVV10 relaxation in our DFT code (126 atoms): 1,290 s on 60 vCPUs (AMD EPYC).", "r²SCAN+rVV10 single point in our DFT code (126 atoms): 256 s on 60 vCPUs (AMD EPYC).", "r²SCAN+rVV10 single points on the whole and its two parts in our DFT code (126 atoms): 234 s on 60 vCPUs (AMD EPYC)."]}